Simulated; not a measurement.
{"formula": "C10H12Br7Mo3S8", "space_group": "P-1", "property": "orbital make-up of the electronic states", "method": {"name": "r²SCAN+rVV10, with Löwdin's projections of the states", "program": "our DFT code", "known_error": "In our tests on 61 crystals, our DFT code and VASP agreed within 0.05 eV on a centre and 1 point on a share nine times in ten, but another choice of orbitals often changes a share by 10 to 60% of itself, and typically moves a centre by 0.1 eV, or by 0.3 for an early metal's d and 0.7 for a metal's p."}, "notes": ["Our DFT code projects the states on free atoms' orbitals, made orthogonal by Löwdin's method, and our own script averages over energy, so counts and shares are approximate.", "A shell's centre is the mean energy of the middle 80% of its filled states, over all its element's atoms, and its marks are the means around their 10% and 90% points. Its count includes its share of the bonds, so a formally empty shell has one too.", "Energies are from the valence-band top, and states are counted down to −12 eV, or −17 for Mo 4d, C 2p, S 3p and Br 4p. A shell may have gaps between its marks, so its centre is a mean and needn't be a level. Weight in a distant band can pull a mark far out, and the centre too.", "The shares of the highest filled and the lowest empty state are means over any states that are degenerate with them. Those within 0.3 eV can differ, since a flatter band nearby can outweigh that state.", "The rest of the states lies in shells that aren't named, such as most elements' outer s, or in no orbital, as between the atoms. Most metals' empty p shells aren't projected on, so their neighbours' counts and shares take in part of that weight.", "These states are calculated without spin–orbit coupling, which would split Br 4p."], "caution": "The crystal's structure or ground state is in some doubt; see the notes after the results.", "values": {"filled_shells": {"Mo 4d": {"electrons_per_atom": 5.1, "centre_eV": -2.52, "lower_mark_eV": -6.1, "upper_mark_eV": -0.6}, "C 2p": {"electrons_per_atom": 3.2, "centre_eV": null, "lower_mark_eV": null, "upper_mark_eV": -3.1}, "H 1s": {"electrons_per_atom": 0.6, "centre_eV": -6.01, "lower_mark_eV": -8.7, "upper_mark_eV": -3.6}, "S 3p": {"electrons_per_atom": 3.9, "centre_eV": null, "lower_mark_eV": null, "upper_mark_eV": -1.2}, "Br 4p": {"electrons_per_atom": 5.3, "centre_eV": -3.17, "lower_mark_eV": -5.5, "upper_mark_eV": -1.0}}, "shares_within_0.3_eV_of_the_valence_band_top_percent": {"S 3p": 56, "C 2p": 34, "Br 4p": 4, "Mo 4d": 2, "H 1s": 1, "the rest": 4}, "shares_within_0.3_eV_of_the_conduction_band_bottom_percent": {"S 3p": 60, "C 2p": 34, "Br 4p": 2, "Mo 4d": 1, "the rest": 3}, "shares_of_the_highest_filled_state_percent": {"S 3p": 55, "C 2p": 33, "Br 4p": 5, "Mo 4d": 2, "the rest": 4}, "shares_of_the_lowest_empty_state_percent": {"S 3p": 61, "C 2p": 34, "Br 4p": 1, "Mo 4d": 1, "the rest": 3}}, "structure": {"cell": {"a": 9.615, "b": 12.324, "c": 12.798, "alpha": 65.63, "beta": 82.29, "gamma": 79.74}, "sites": [["Mo", "2i", 0.0215, 0.4749, 0.1503], ["Mo", "2i", 0.0836, 0.6394, 0.9476], ["Mo", "2i", 0.1764, 0.411, 0.9953], ["C", "2i", 0.0741, 0.1686, 0.6739], ["C", "2i", 0.163, 0.909, 0.5522], ["C", "2i", 0.2859, 0.9755, 0.0562], ["C", "2i", 0.2853, 0.8337, 0.3824], ["C", "2i", 0.3167, 0.2681, 0.5872], ["C", "2i", 0.3342, 0.612, 0.4141], ["C", "2i", 0.3467, 0.4879, 0.4626], ["C", "2i", 0.3513, 0.8331, 0.2805], ["C", "2i", 0.3812, 0.2686, 0.4852], ["C", "2i", 0.4676, 0.1976, 0.3056], ["H", "2i", 0.0305, 0.0881, 0.735], ["H", "2i", 0.0223, 0.2478, 0.6887], ["H", "2i", 0.0621, 0.1817, 0.5858], ["H", "2i", 0.0769, 0.8556, 0.5698], ["H", "2i", 0.1239, 0.9886, 0.5701], ["H", "2i", 0.1736, 0.9859, 0.0831], ["H", "2i", 0.2492, 0.8578, 0.6074], ["H", "2i", 0.3153, 0.8979, 0.0337], ["H", "2i", 0.3111, 0.0561, 0.9823], ["H", "2i", 0.3822, 0.2619, 0.2573], ["H", "2i", 0.4341, 0.7631, 0.7158], ["H", "2i", 0.5154, 0.8804, 0.7166], ["S", "2i", 0.2252, 0.9653, 0.4023], ["S", "2i", 0.2594, 0.6966, 0.4914], ["S", "2i", 0.2616, 0.1408, 0.6993], ["S", "2i", 0.2851, 0.4051, 0.6004], ["S", "2i", 0.3932, 0.9646, 0.1674], ["S", "2i", 0.3993, 0.6918, 0.2763], ["S", "2i", 0.4185, 0.14, 0.4582], ["S", "2i", 0.4237, 0.4054, 0.3832], ["Br", "2i", 0.0514, 0.4364, 0.3624], ["Br", "2i", 0.071, 0.2973, 0.8963], ["Br", "2i", 0.1128, 0.2475, 0.1975], ["Br", "2i", 0.1934, 0.8385, 0.8695], ["Br", "2i", 0.241, 0.5744, 0.7939], ["Br", "2i", 0.2814, 0.5273, 0.0916], ["Br", "2i", 0.421, 0.2829, 0.9916]], "relaxed_in": "r²SCAN+rVV10", "starting_structure": "a measured one from the Crystallography Open Database"}, "ground_state": {"method": "r²SCAN+rVV10", "program": "our DFT code", "energy_above_hull_meV_per_atom": 199, "magnetic_order": "none"}, "notes_on_the_results": {"notes": ["Part of C 2p lies far down, among the s bands, which pull its lower mark down to −12.9 eV, and can pull its centre too, which comes out at −6.70 eV, so neither is given as a value.", "Part of S 3p lies far down, among the s bands, which pull its lower mark down to −9.3 eV, and can pull its centre too, which comes out at −4.52 eV, so neither is given as a value.", "The remaining notes are on the crystal's structure and ground state.", "In our tests on crystals of molecules, so narrow a gap in r²SCAN+rVV10 was typically 25 to 40% narrower than HSE06's."]}, "run_times": {"this_property": ["Our DFT code, r²SCAN+rVV10 single point with density of states (80 atoms, 3×3×3 k-mesh, 150-point k-mesh for the density of states): 19 min on 16 vCPUs (Intel Xeon)."]}}